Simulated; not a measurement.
{"step": "ScCp2Cl* → ScCpCl* + (Cp)*", "covered_by": "CH3*, 14 in the cell, or 6.9 a nm²", "abbreviations": {"Cp": "cyclopentadienyl, C5H5"}, "face": "Al₃Sc(111)", "about": "Part of a network of reactions for the thermal atomic layer deposition of Al3Sc on itself. The slab was cut from the crystal at rev-vdW-DF2's lattice (a = 4.094 Å), and is 7.3 Å thick, with its lowest 50% of atoms held and Al and Sc outermost. In rev-vdW-DF2 it had the lowest surface energy of 9 endings of 5 low-index faces that aren't polar, each in its smallest cell, at chemical potentials midway between those of the film's equilibria with its two neighbouring solids. In rev-vdW-DF2's tests of this slab with Cl, CO and an adatom, a finer k-mesh than the energies' moved an energy of adsorption by up to 0.03 eV (2.3%), a wider cell (where the site was the same) by 0.04 eV (2.8%), and more held layers by 0.11 eV (7.6%), where the percentages are of those energies' mean size.", "method": "Plane-wave PAW DFT in our DFT code. rev-vdW-DF2 made the structures and vibrations, from starts that learned potentials proposed, and r²SCAN+rVV10, optB88-vdW and RPBE are single points on those structures. optB88-vdW is close kin to rev-vdW-DF2, so their agreement shows little. RPBE has no dispersion, so it binds large fragments too weakly, to the slab and to each other. A star marks what is adsorbed. Energies are electronic, with no zero-point energy unless they say so. PET-MAD ran with D3 dispersion. The slab is Al84Sc28, with its lowest 56 atoms held, in a cell of 2.03 nm² by 27.5 Å, with a dipole correction. Its k-mesh is 2×2 shifted for structures and 2×2 shifted for energies, which are extrapolated from a Gaussian smearing of 0.2 eV. Each energy had a search for lower electronic states. rev-vdW-DF2's also tested for a magnet, and the other methods have spin only where it found one. In a bond or a structure the slab's atoms are marked (s) and the layer's (l), and z is from the slab's highest atom under the layer alone. Atoms count as bonded within 1.22 times the sum of their covalent radii plus 0.1 Å, and hollows of different stacking aren't told apart. Wavenumbers are with the slab held still, so by the reduced mass the stretch of a bond to one of its atoms is too low, by up to about half where that atom is much the lighter. The layer is held still too, so the stretch of a heavy atom's bond to one of its light atoms can be several times too low. The layer's copies are spectators, and whatever the equation names is added to them. Every structure has that same count, which stay whole on the slab but are arranged anew, and its energy is taken against the layer alone, as its own search arranged it, which needn't be the lowest way. What is added can squeeze the spectators into the rest of a small cell, which can cost more than on a wide face at this coverage. Only a metal atom that is added, bare or in a complex, may bond to spectators, and not if one of its ligands is their like. Any other bond to one counts as another species, and so as another step. Whether such a layer would form, or last at a process's temperature, isn't tested here. Each reactant and product is at its lowest found, in a cell of its own with the whole layer. But ScCp2Cl* was sought by landing the free molecule, so a lower form may lie behind a barrier. A path may pass through such a form, and the values still count from the given one.", "the_layer_alone_in_rev-vdW-DF2": {"copies_by_their_bonds": {"C to 1 Al and 1 Sc": 14}}, "search": "The learned potential PET-MAD began 32 scans, tried tops in 160 further arrangements of the spectators, and refined the lowest. Another search began from a low pose of ScCp2Cl* that DFT had relaxed. DFT tried only the lowest few paths, and a lower one may exist. Moves between sites, of the spectators too, are taken to be faster than the step.", "known_errors": ["Against 15 barriers of small molecules on Ru, Rh, Ir and NiAl, derived from measurements (three are those of functionals that match molecular beams, one of them RPBE), the mean absolute error was 0.41 eV (46% of the mean size) in rev-vdW-DF2, 0.50 (55%) in r²SCAN+rVV10, 0.35 (39%) in optB88-vdW and 0.16 (18%) in RPBE. On average rev-vdW-DF2 put the 7 from the gas 0.56 eV (77%) too low, the 5 splittings on the surface 0.29 eV (31%) too low and the 3 recombinations 0.28 eV (22%) too high. In rev-vdW-DF2, 29 differences between them of over 0.2 eV (0.87 on average) were 58% off, and 86% had the right sign. So rev-vdW-DF2 missed our pass mark (0.2 eV and 25%, with differences under 50% off and 85% right in sign). RPBE met it. Trends between faces are barely tested. No measured case had a halogen, a precursor or a large ligand, or was on Mo or a silicide.", "In all 26 whole reactions that were checked against tabulated enthalpies (of metal halides, carbonyls and RuO₄), all four methods put the way from the gaseous precursor to the film too far uphill, by a mean 1.6 to 1.9 eV a molecule (47% to 57% of the mean size). Their spread doesn't show this error, and how it's shared among the steps is unknown.", "That check is of clean faces. Among spectators only two values were checked, water's binding among O on Ru and CO's barrier to burning among O on Rh (with 0.44 of a layer, against the measured 0.5), and the mean absolute error was 0.18 eV (20% of the mean size) in rev-vdW-DF2, 0.33 (37%) in r²SCAN+rVV10, 0.18 (21%) in optB88-vdW and 0.27 (30%) in RPBE. These are too few for a pass.", "A lower arrangement may exist. A fragment that is no step's reactant has seldom had such a start.", "Of 161 random states and tops on covered faces, a search twice as long from another seed found one lower by over 0.1 eV for 29 (18%), by 1.12 eV at most, and only a higher one for 25. It found one for 1 of the 2 that had none.", "In 14 random cases with no spin in the narrower cells, VASP's r²SCAN+rVV10 gave the saddles' heights over their two ends within 0.008 eV of this program's on average (1.0% of their mean size), and 0.04 eV at worst."], "outcome": "The top is a saddle that was converged on DFT's forces, with a negative curvature along its mode. DFT relaxations from its two sides gave the structures before and after it. Those could stop at 0.05 eV/Å, so either may be a shelf and no true minimum. It's the highest point of a path of several stages, not all of which DFT followed. The reactants are still whole on both sides of this saddle, so it only changes how they're bound. ", "top_above_the_reactants_eV": {"covered": {"rev-vdW-DF2": 1.78, "r²SCAN+rVV10": 1.83, "optB88-vdW": 1.76, "RPBE": 2.78, "range": "1.02 eV, 50% of their mean size (0.07 eV without RPBE)"}, "clean": {"rev-vdW-DF2": 0.22, "r²SCAN+rVV10": 0.26, "optB88-vdW": 0.25, "RPBE": 0.65}}, "top_above_the_free_molecule_eV": {"covered": {"rev-vdW-DF2": 1.0, "r²SCAN+rVV10": 0.99, "optB88-vdW": 0.76, "RPBE": 3.31, "range": "2.55 eV, 168% of their mean size (0.24 eV without RPBE)", "signs": "agree"}, "clean": {"rev-vdW-DF2": -1.17, "r²SCAN+rVV10": -1.15, "optB88-vdW": -1.26, "RPBE": 0.49}}, "rise_of_the_top_from_the_clean_face_eV": {"rev-vdW-DF2": 2.18, "r²SCAN+rVV10": 2.14, "optB88-vdW": 2.02, "RPBE": 2.82, "range": "0.80 eV, 35% of their mean size (0.16 eV without RPBE)", "signs": "agree"}, "rates": {"about": "By transition-state theory, at kT/h over the highest in free energy of the top and the two sides, with no tunnelling, diffusion or count of equivalent paths. Where two fragments meet, a constant is per site, and is to be multiplied by both coverages. The adsorbate's atoms vibrate harmonically on a rigid slab, with imaginary modes and those under 50 cm⁻¹ raised to that, which understates the entropy of what is loosely bound. They leave out the layer's own vibrations and the entropy of its arrangements. The products apart have no energy here, so no rise to them is counted.", "°C": [200, 300, 400], "forward": {"rev-vdW-DF2_zero_point_change_to_the_top_eV": -0.03, "rev-vdW-DF2_prefactor_over_the_top_at_300_°C_per_s": "8.2e+11", "log10_rate_constant_per_s": {"rev-vdW-DF2": [-6.7, -3.4, -1.1], "r²SCAN+rVV10": [-7.3, -3.9, -1.5], "optB88-vdW": [-6.5, -3.3, -1.0], "RPBE": [-17.4, -12.2, -8.6], "range": [10.9, 8.9, 7.6], "range_without_RPBE": [0.8, 0.6, 0.5]}}, "from_the_gas": {"about": "Of an ideal gas that is trapped at every collision, and then either leaves or takes this step, on 15 sites a nm². It assumes a free way to where the path begins, which may be a ready hole in the layer, so the real chance may be orders of magnitude lower.", "collisions_per_site_and_s_at_10_Pa": [5600.0, 5100.0, 4700.0], "log10_chance_per_collision_if_the_way_in_is_free": {"rev-vdW-DF2": [-17.1, -15.0, -13.6], "r²SCAN+rVV10": [-17.0, -14.9, -13.5], "optB88-vdW": [-14.5, -12.9, -11.8], "RPBE": [-41.6, -35.3, -30.8], "range": [27.1, 22.4, 19.0], "range_without_RPBE": [2.6, 2.1, 1.8]}}}, "in_rev-vdW-DF2": {"apart": {"ScCp2Cl*": "it lies clear of the slab"}, "along_the_path": {"before": {"eV_against_the_top_on_the_structures_mesh": -0.53, "parting_Sc1–C10_Å": 2.46, "bonded": "Cl to 1 Sc"}, "top": {"eV_against_the_top_on_the_structures_mesh": 0.0, "parting_Sc1–C10_Å": 2.52, "bonded": "Sc to 1 Al; Cl to 1 Sc"}, "after": {"eV_against_the_top_on_the_structures_mesh": -0.09, "parting_Sc1–C10_Å": 2.63, "bonded": "Sc to 2 Al and 1 Sc; C to 1 Sc; Cl to 1 Sc"}}, "at_the_top": {"bonds_to_the_slab_Å": {"Sc1–Al(s)": [3.18], "Cl22–Sc(s)": [2.58]}, "own_bonds_Å": {"C2–C4": 1.41, "C4–C6": 1.42, "Sc1–C8": 2.54, "C6–C8": 1.42, "Sc1–C10": 2.52, "C2–C10": 1.41, "C8–C10": 1.43, "Sc1–C12": 2.45, "Sc1–C14": 2.49, "C12–C14": 1.41, "Sc1–C16": 2.55, "C14–C16": 1.42, "Sc1–C18": 2.57, "C16–C18": 1.41, "Sc1–C20": 2.5, "C12–C20": 1.42, "C18–C20": 1.41, "Sc1–Cl22": 2.54}, "bader_charge_e": -0.31, "bader_charges_e": {"Sc1": 1.65, "C2": -0.08, "C4": -0.09, "C6": -0.17, "C8": -0.2, "C10": -0.2, "C12": -0.19, "C14": -0.13, "C16": -0.13, "C18": -0.11, "C20": -0.17, "Cl22": -0.74}, "work_function_eV": {"the_layer_alone": 3.52, "with_it": 3.78}, "wavenumbers_cm-1": "58i 56 64 74 84 103 110 121 136 145 157 178 192 216 233 258 297 330 585 597 599 600 701 710 721 735 771 787 807 821 832 838 841 858 859 898 995 1012 1018 1026 1043 1060 1069 1071 1126 1139 1240 1257 1341 1352 1367 1374 1420 1423 1436 1438 2977 3125 3126 3129 3137 3149 3151 3162 3170 3191", "to_the_nearest_spectators_Å": ["H13–H(l) 1.84", "H5–H(l) 2.00", "H13–H(l) 2.10"], "structure_Å": "Sc1 0.00 0.00 2.93; C2 -2.27 2.02 3.91; H3 -2.02 3.03 4.21; C4 -3.19 1.63 2.93; H5 -3.79 2.29 2.32; C6 -3.23 0.22 2.88; H7 -3.95 -0.40 2.32; C8 -2.34 -0.28 3.87; H9 -2.30 -1.31 4.21; C10 -1.76 0.85 4.52; H11 -1.19 0.85 5.44; C12 1.59 -1.80 3.43; H13 1.99 -2.32 2.58; C14 2.16 -0.63 4.01; H15 3.04 -0.11 3.66; C16 1.34 -0.24 5.09; H17 1.48 0.64 5.72; C18 0.28 -1.18 5.20; H19 -0.51 -1.17 5.94; C20 0.42 -2.13 4.16; H21 -0.23 -2.98 3.99; Cl22 1.47 2.04 2.60; Al(s) -0.63 0.94 -0.04; Sc(s) 2.01 1.84 0.08; H(l) 2.05 -4.07 1.99; H(l) -4.51 4.16 2.31; H(l) 3.94 -3.10 2.46"}}, "notes": ["ScCp2Cl* is bound differently on the clean face (Cl to 1 Sc), so the two faces' values are of unlike states.", "The two faces' tops are bound in unlike ways, so their difference includes a change of path.", "In RPBE the reactant lies above the free molecule at this structure, so barriers and rates from that state mean little there."], "run_times": ["a search for a fragment's layers with the learned potential PET-MAD (224 atoms): 5,656 s on 16 vCPUs (AMD EPYC).", "anneals by molecular dynamics, and relaxations with a learned potential, and not DFT (168 atoms): 98 s on one shared H100.", "relaxations with a learned potential, and not DFT (168 atoms): 2 s on one shared H100.", "rev-vdW-DF2 relaxation of a slab in our DFT code, 4 runs (168 atoms): 112 to 156 s each on 16 vCPUs (AMD EPYC, Intel Xeon).", "rev-vdW-DF2 single point on a slab in our DFT code, with a search for lower electronic states, 4 runs (168 to 190 atoms): 73 to 574 s each on 16 vCPUs (AMD EPYC, Intel Xeon).", "a search for a fragment's poses with the learned potential PET-MAD (134 atoms): 1,449 s on 16 vCPUs (Intel Xeon).", "a search for a step's saddles with the learned potential PET-MAD, 4 runs (134 to 190 atoms): 4,184 to 9,498 s each on 16 vCPUs (AMD EPYC, Intel Xeon).", "a search for a fragment's poses among spectators with the learned potential PET-MAD (190 atoms): 894 s on 16 vCPUs (AMD EPYC).", "rev-vdW-DF2 search for a saddle and its ends in our DFT code, with the learned potential PET-MAD choosing the steps, 5 runs (190 atoms): 654 to 2,748 s each on 16 vCPUs (AMD EPYC, Intel Xeon).", "r²SCAN+rVV10 single point on a slab in our DFT code, with a search for lower electronic states, 2 runs (168 to 190 atoms): 270 to 273 s each on 16 vCPUs (Intel Xeon).", "optB88-vdW single point on a slab in our DFT code, with a search for lower electronic states, 2 runs (168 to 190 atoms): 87 to 111 s each on 16 vCPUs (Intel Xeon).", "RPBE single point on a slab in our DFT code, with a search for lower electronic states, 2 runs (168 to 190 atoms): 51 to 70 s each on 16 vCPUs (AMD EPYC, Intel Xeon).", "rev-vdW-DF2 relaxation of a held top in our DFT code, with the learned potential PET-MAD choosing the steps (190 atoms): 137 s on 16 vCPUs (AMD EPYC).", "rev-vdW-DF2 force constants of an adsorbate by finite differences in our DFT code, 4 runs (190 atoms): 1,730 to 4,597 s each on 16 vCPUs (Intel Xeon)."]}